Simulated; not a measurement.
{"formula": "MnPt4Zn3", "space_group": "I4/mmm", "property": "surface energy and work function", "of": {"face": "(1 0 1)", "terminations": ["Zn, with Pt at 0.49 Å, Zn at 0.97 Å, Pt at 1.45 Å and Mn at 1.94 Å beneath it as cut", "Pt, with Zn at 0.48 Å, Pt at 0.96 Å and Mn at 1.45 Å beneath it as cut"]}, "method": {"name": "r²SCAN on a slab", "program": "dft", "known_error": "In our r²SCAN tests on four faces of Fe and Ni, work functions were 0.25 to 1.0 eV too low, and Fe's mean surface energy matched measurement; other magnets' are untested."}, "notes": ["The slab was started in the crystal's magnetic order, and no other was tried at the face.", "The surface stress is rough: in our test on one face of a metal, it went from 0.8 to 1.9 N/m with the mesh and the thickness.", "The moments are sizes, for each element's outermost atoms, however deep those lie. Each is within a sphere whose radius is about 0.4 of its atom's shortest bond, so a change in that bond at the face changes the value by that alone.", "The slab's two sides differ, so its energy and stress are their means, and any pair of numbers is in the order of the terminations.", "The slab is bare and stoichiometric. A learned potential (PET-OMat) chose its cut and starting positions, from which r²SCAN relaxed it, with its middle held. A reconstruction may have been missed, and no other thickness was tried.", "The values leave out spin–orbit coupling.", "The remaining notes are on the crystal's structure and ground state.", "r²SCAN can give a metal moments that are too large, or that the real one lacks, and can choose the wrong order."], "structure": {"cell": {"a": 4.045, "c": 14.011}, "sites": [["Mn", "2a", 0, 0, 0], ["Pt", "8g", 0, 0.5, 0.1268], ["Zn", "2b", 0, 0, 0.5], ["Zn", "4e", 0, 0, 0.2507]], "relaxed_in": "r²SCAN", "starting_structure": "a calculated one from the Alexandria database", "slab": {"atoms": 48, "thickness_A": 11.7, "surface_cell": {"a": 4.04, "b": 14.58, "gamma": 90.0}}}, "values": {"mean_surface_energy_J_per_m2": 1.94, "work_function_eV": [4.58, 4.84], "mean_tensile_surface_stress_averaged_over_directions_N_per_m": 1.7, "outer_atoms_move_out_from_slab_middle_A": [{"Zn": -0.17}, {"Pt": -0.25}], "moment_within_spheres_of_topmost_atoms_μB": [{"Mn": 4.01}, {"Mn": 4.19}], "their_moment_within_spheres_in_the_crystal_μB": [{"Mn": 4.03}, {"Mn": 4.03}]}, "ground_state": {"method": "r²SCAN", "program": "dft", "energy_above_hull_meV_per_atom": 3, "magnetic_order": "antiferromagnetic"}, "notes_on_the_results": {"notes": ["The cut breaks 27.1 Pt–Zn (2.65 to 2.69 Å), 13.6 Pt–Pt (2.86 Å), 6.8 Mn–Pt (2.69 Å), 6.8 Mn–Zn (2.86 Å) and 6.8 Zn–Zn (2.86 Å) bonds per nm², for the two new faces together.", "Another cut of this face gives 1.91 J/m²."]}, "run_times": {"this_property": ["The learned potential PET-OMat, first guess at the structure, which DFT may not use (16 atoms): 10 s on 4 vCPUs (AMD EPYC).", "The learned potential PET-OMat, screening and relaxations of candidate slabs, 3 runs (at most 96 atoms): from 38 s (1 face) to 2.2 min (13 faces) on 16 vCPUs, summing to 3.8 min.", "r²SCAN relaxation in a fixed cell, 4 runs (spin-polarised, cell with vacuum): from 1.9 min (32 atoms, 49 k-points, 4 steps) to 15 min (96 atoms, 15 k-points, 5 steps) on 16 vCPUs (Intel Xeon), summing to 24 min.", "r²SCAN single point, 8 runs (spin-polarised): from 33 s (32 atoms, 500 k-points) to 6.2 min (96 atoms, 28 k-points, cell with vacuum) on 16 vCPUs, summing to 20 min.", "Together these used 13 vCPU-hours.", "These runs were for 4 cuts of its faces together."]}}